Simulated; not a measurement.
{"formula": "Zr3TiRh4", "space_group": "P4/mmm", "property": "Bader charges", "method": {"name": "r²SCAN, with Bader's analysis of the density", "program": "our DFT code", "known_error": "In our tests on over 100 crystals, our DFT code's and VASP's mean charges of an element differed by 0.01 e in the median, and by about 0.3 e at most, in perchlorates, where our DFT code's match a calculation with all the electrons."}, "notes": ["Sites are numbered by element in the order of the structure's list, and are given only where an element's atoms differ by 0.05 e or more.", "A Bader charge is not an oxidation state: in a salt it's usually smaller, and in an alloy it also counts how the atoms share the space.", "Our own script averages the atoms' charges, and gives any maximum of the density on a bond between two like atoms of a non-metal or metalloid to those atoms.", "Electrons between the atoms, as in an electride, count as an atom's unless the density has a maximum there."], "structure": {"cell": {"a": 3.098, "c": 14.041}, "sites": [["Zr", "1a", 0, 0, 0], ["Zr", "2g", 0, 0, 0.2568], ["Ti", "1b", 0, 0, 0.5], ["Rh", "2h", 0.5, 0.5, 0.1239], ["Rh", "2h", 0.5, 0.5, 0.3938]], "relaxed_in": "r²SCAN", "starting_structure": "a calculated one from the Alexandria database"}, "values": {"mean_charges_e": {"Zr": 1.49, "Ti": 1.49, "Rh": -1.49}, "charges_of_unlike_sites_e": {"Zr1": 1.55, "Zr2": 1.46}, "mean_basin_volumes_Å3": {"Zr": 13.7, "Ti": 9.4, "Rh": 21.0}}, "ground_state": {"method": "r²SCAN", "program": "our DFT code", "energy_above_hull_meV_per_atom": 96, "magnetic_order": "none"}, "run_times": {"this_property": ["Our DFT code, r²SCAN single point with Bader charges (8 atoms, 676 k-points): 25 s on 4 vCPUs (AMD EPYC)."]}}